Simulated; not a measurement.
{"formula": "Fe3Ge", "space_group": "Pm-3n", "property": "plasma frequency and Fermi velocity", "method": {"name": "r²SCAN", "program": "The DFT code and BoltzTraP2 26.3.1", "known_error": "In our tests on 28 metals, its plasma frequencies missed the measured ones by 13% in the median and were mostly too high, most of all in the magnets Fe and FeSn, at 1.7 and 2.6 times the measured."}, "notes": ["BoltzTraP2 interpolated the bands from 85 irreducible k-points. The sums over the Fermi surface are at 300 K, without spin–orbit coupling. The plasma frequency is Drude's, unscreened. All electrons are taken to have one mean free path λ, which isn't calculated. Correlations that make electrons heavier are left out.", "These are the figures of the magnetic order that is given, and can change much with that order.", "The remaining notes are on the crystal's structure and ground state.", "r²SCAN puts the magnetic metals Cr, Fe and Co too low in energy beside many of their compounds, so one that has been made can seem unstable, most of all where that element is among its competing phases.", "r²SCAN can give a metal moments that are too large, or that the real one lacks, and can choose the wrong order."], "values": {"plasma_frequency_eV": 4.43, "rms_fermi_velocity_1e5_m_per_s": 5.37, "resistivity_times_mean_free_path_1e-16_ohm_m2": 17.5, "spin_polarisation_of_current_percent": 87}, "structure": {"cell": {"a": 4.629}, "sites": [["Fe", "6c", 0.25, 0, 0.5], ["Ge", "2a", 0, 0, 0]], "relaxed_in": "r²SCAN", "starting_structure": "a calculated one from the Alexandria database"}, "ground_state": {"method": "r²SCAN", "program": "dft", "energy_above_hull_meV_per_atom": 6, "magnetic_order": "ferromagnetic"}, "notes_on_the_results": {"notes": ["The mean plasma frequency is 4.28 eV for the majority spin and 1.12 eV for the minority spin, which add in squares. In these sums the two spins have 0.14 and 0.19 states per eV and atom, with root-mean-square velocities of 8.01 and 1.79 × 10⁵ m/s. With one relaxation time, the current's spin polarisation is 87%, in favour of the majority spin.", "The remaining notes are on the crystal's structure and ground state.", "The crystal lies 6 meV per atom above another structure of this formula, one from the Materials Project in space group Pm-3m."]}, "run_times": {"this_property": ["r²SCAN single point with band energies, 2 runs (8 atoms, 864 k-points, spin-polarised): 16 s (bands at 40 k-points) and 21 s (bands at 85 k-points) on 4 vCPUs (AMD EPYC).", "r²SCAN single point with band energies (8 atoms, 864 k-points, bands at 320 k-points, spin-polarised): 19 s on 16 vCPUs (AMD EPYC).", "BoltzTraP2, band interpolation and Boltzmann transport, 2 runs (8 atoms): 22 s (13 bands, 40 irreducible k-points) and 22 s (14 bands, 85 irreducible k-points) on 4 vCPUs (AMD EPYC).", "Together these used 10 vCPU-minutes."]}}